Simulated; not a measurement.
{"formula": "Sc5Ir", "space_group": "C2/m", "property": "magnetic ground state among collinear orders", "method": {"name": "r²SCAN", "program": "dft", "known_error": "On metals with no moment on V to Ni or in an f shell in our tests, it told rightly whether a magnet has a net moment or is an antiferromagnet in 4 of 7, gave moments to 7 of 18 that have no magnetic order, and made weak magnets' moments several times too large. Its competing phases and elements may have used any of our builds. Put on one zero, their energies agreed within 0.13 meV per atom in nine of ten, but about one magnetic run in fifty ended in another state."}, "notes": ["The moments are spins alone, and a site's is that within a sphere whose radius is about 0.4 of its atom's shortest bond.", "A label such as Sc1 counts that element's sites, in the structure's order.", "The values with spin–orbit coupling rest on a further run, with no atom moved and the spins started along c. All the others leave it out.", "r²SCAN can give a metal moments that are too large, or that the real one lacks, and can choose the wrong order."], "caution": "Some of these results are doubtful; see the notes after them.", "values": {"magnetic_order": "antiferromagnetic", "kind_of_order_is_decided_in_this_method": true, "net_moment_μB_per_formula_unit": 0.0, "site_moments_μB": {"Sc1": [0.46, -0.46], "Sc2": [0.1, -0.1], "Sc3": [0.07, -0.07], "Ir": [0.04, -0.04]}, "with_spin_orbit": {"sizes_of_spin_moments_μB": {"Sc": {"from": 0.08, "to": 0.48}}}, "without_it_on_the_same_k_points": {"sizes_of_spin_moments_μB": {"Sc": {"from": 0.08, "to": 0.47}}}, "list_of_orders": [{"order": "spins opposed in none of the Sc1–Sc1 pairs at 3.36 Å, all of the Sc1–Sc2 pairs at 3.47 Å, all of the Sc2–Sc2 pairs at 4.59 Å and all of the Sc1–Sc1 pairs at 5.83 Å", "energy_meV_per_magnetic_atom": -10.0}, {"order": "the ground state's order (spins opposed in none of the Sc1–Sc1 pairs at 3.36 Å and all at 5.83 Å)", "energy_meV_per_magnetic_atom": -9.8}, {"order": "spins opposed in none of the Sc1–Sc1 pairs at 3.36 Å, none of the Sc1–Sc2 pairs at 3.47 Å, all of the Sc2–Sc2 pairs at 4.59 Å and none of the Sc1–Sc1 pairs at 5.83 Å", "energy_meV_per_magnetic_atom": -0.7}, {"order": "parallel spins", "energy_meV_per_magnetic_atom": 0}]}, "structure": {"cell": {"a": 11.183, "b": 3.346, "c": 7.682, "beta": 112.08}, "sites": [["Sc", "2a", 0, 0, 0], ["Sc", "4i", 0.3347, 0, 0.2093], ["Sc", "4i", 0.3627, 0, 0.6299], ["Ir", "2c", 0, 0, 0.5]], "relaxed_in": "r²SCAN", "starting_structure": "a calculated one from the Alexandria database"}, "ground_state": {"method": "r²SCAN", "program": "dft", "energy_above_hull_meV_per_atom": 86}, "notes_on_the_results": {"notes": ["By their coarse meshes of k-points, the list's energies can be several meV off.", "Spins are parallel out to 3.35 Å, and opposed in all of the Sc1–Sc1 pairs at 5.84 Å and in none at 6.69 Å. The spins form alternating (100) layers, 5.2 Å apart.", "This is the lowest state found from ten collinear starts. The list's distances and energies, per magnetic atom, are from rougher runs with fewer k-points, on the structure relaxed from parallel spins. With the two compared states relaxed and with the full k-points, this state lies 10.8 meV per magnetic atom below parallel spins. The order that is lowest in the list has no final run to set against this one, so the pattern of the opposed spins is in doubt. The list leaves out further states, from −2.6 up. The atoms that count as magnetic here are 1/5 of the Sc."]}}